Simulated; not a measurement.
{"formula": "Pd12Sn3Te", "space_group": "P4/mmm", "property": "Mössbauer parameters", "of": {"nucleus": "119Sn"}, "method": {"name": "r²SCAN", "program": "dft", "known_error": "In our tests its isomer shifts missed 27 measured ones by 0.12 mm/s on average, and its splittings were typically a quarter off, and too large for tin(II)."}, "notes": ["The parameters are for atoms at rest. Velocities are for the γ ray of 23.87 keV. The splitting has the sign of eQVzz, for the excited level's tabulated quadrupole moment Q of −132 mb (Stone, IAEA, INDC(NDS)-0833, 2021). A site's number counts its element's sites in the structure's order.", "The isomer shift is against CaSnO₃ or SnO₂, from the density at the nucleus by a straight line that is fitted to the measured shifts of 27 sites. How well it ranks similar crystals hasn't been tested.", "Spin–orbit coupling is left out, which can move the gradients at and beside Sn and Te. In our tests it moved some heavy elements' by next to nothing, and Bi's in Bi₂Se₃ by over half."], "values": {"sites": {"Sn1": {"isomer_shift_mm_per_s": 1.7, "quadrupole_splitting_mm_per_s": 0.02, "Vzz_1e21_V_per_m2": -0.185, "asymmetry": 0, "Vzz_axis": "along c"}, "Sn2": {"isomer_shift_mm_per_s": 1.67, "quadrupole_splitting_mm_per_s": 0.1, "Vzz_1e21_V_per_m2": -1.19, "asymmetry": 0, "Vzz_axis": "along c"}}, "mean_isomer_shift_mm_per_s": 1.68}, "structure": {"cell": {"a": 4.02, "c": 16.051}, "sites": [["Pd", "1a", 0, 0, 0], ["Pd", "1b", 0, 0, 0.5], ["Pd", "2g", 0, 0, 0.2486], ["Pd", "4i", 0, 0.5, 0.1243], ["Pd", "4i", 0, 0.5, 0.3708], ["Sn", "1c", 0.5, 0.5, 0], ["Sn", "2h", 0.5, 0.5, 0.2473], ["Te", "1d", 0.5, 0.5, 0.5]], "relaxed_in": "r²SCAN", "starting_structure": "a calculated one from the Alexandria database"}, "ground_state": {"method": "r²SCAN", "program": "dft", "energy_above_hull_meV_per_atom": 30, "magnetic_order": "none"}, "notes_on_the_results": {"notes": ["By Löwdin's projections, Sn1's valence shell holds 1.43 s and 2.48 p electrons, of which the p orbital along the axis of Vzz holds 0.83 electrons, and the two across it 0.83 each on average; Sn2's valence shell holds 1.42 s and 2.47 p electrons, of which the p orbital along the axis of Vzz holds 0.84 electrons, and the two across it 0.82 each on average. These counts move charge from anions to cations, so they compare only between sites with like neighbours, and to about 0.03 electron. In our tests an imbalance of under 0.2 electron followed the gradient poorly. In a few test crystals an s electron was worth about +3.6 mm/s of shift, and a p electron −0.4."]}, "run_times": {"this_property": ["r²SCAN single point with electric field gradients (16 atoms, 726 k-points): 36 s on 16 vCPUs (Intel Xeon).", "r²SCAN single point with electric field gradients (16 atoms, 324 k-points): 61 s on 4 vCPUs (Intel Xeon).", "r²SCAN single point (16 atoms, 864 k-points): 47 s on 16 vCPUs (Intel Xeon).", "Together these used 26 vCPU-minutes."]}}